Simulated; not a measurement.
{"title": "HBr breaking the last Ge–Ge back bond of (*Ge)GeBr₃, on Ge(111), with one H on each top Ge atom", "sort": "cleavage of the last back bond", "process": "chemical etching, by neutral molecules or atoms in a vacuum, with no ions, light or solvent", "equation": "(*Ge)GeBr₃ + HBr(g) → *GeH + GeBr₄(g)", "notation": "A star marks an atom that is bound to the rest of the solid, a dot a dangling bond, and (g) one molecule or atom in the gas.", "surface": "Ge(111), with one H on each top Ge atom. In place of one H, a further Ge atom with Br, Br and Br was bound to the surface.", "molecules": ["HBr, hydrogen bromide"], "series": [{"series": "A molecule breaks one of a surface atom's bonds (the proton's relay: none; the surface: Ge(111), with one H on each top Ge atom; the site: 1; the bond: to *Ge (a back bond); the atom's end groups: Br₃; the atom's bonds to the solid: 1; the added atom: Ge)", "what_changes": "the etchant", "here": "HBr"}, {"series": "A molecule breaks one of a surface atom's bonds (the etchant: HX; the proton's relay: none; the surface: Ge(111), with one H on each top Ge atom; the site: 1; the bond: to *Ge (a back bond); the atom's end groups: X₃; the atom's bonds to the solid: 1; the added atom: Ge)", "what_changes": "the halogen X", "here": "Br"}], "method": {"slab": "The slab was cut from the bulk crystal, with 3 bilayers and an H-capped back. The lowest bilayer and its H are held. For this record DFT relaxed all but the 27 held atoms of the slab's 75 (Ge₅₅H₁₇Br₃), in a periodic cell of 12.00 by 12.00 Å at 120° (1.25 nm²) that is 27.5 Å high. The cell's sides and the held atoms' places were set beforehand, with our DFT code, another plane-wave PAW code.", "dft": "Plane-wave PAW DFT in VASP 6.6.1, with a cutoff of 500 eV, a 2×2 mesh of k-points shifted from Γ by 0.5 and 0.5 of a step, Gaussian smearing of 0.01 eV and a dipole correction. Each gas is one molecule in a box, at the same cutoff. The PAW datasets are VASP's Br_GW, Ge_GW, Ge_d and H_GW, whose projectors are applied in real space on slabs. Of an element's two, the one with the d shell as valence is for its atoms in the bonds that the search named, those that leave, those bound to N, O or F before the step, and a gas's. Structures were converged on r²SCAN+rVV10's own forces, to 0.045 eV/Å unless a doubt says otherwise, by our optimiser, in which a learned potential only chooses the next point. Each energy is then a single point from a fresh start, with its total moment held at a whole number. Where a closed shell on a slab had orbitals that polarise easily, or a narrow gap, a start with opposed moments was tried too, and a triplet if that won, if the gap was narrow or, in r²SCAN+rVV10, if one atom had filled and empty levels close together. A molecule with a small gap was tried at other total moments. Other methods began from r²SCAN+rVV10's moments, and on a slab kept an open shell's total. The lowest state is given, and that search can miss a lower one. The values in HSE06-D3(BJ), rev-vdW-DF2 and RPBE are such single points on r²SCAN+rVV10's structures, and not those methods' own minima or saddles. RPBE has no dispersion term, so can put a state that dispersion binds, as it does a large adsorbed molecule, far too high. Short launches in RPBE start each run, seed its spins, and print the charges of r²SCAN+rVV10's orbitals, which they then hold still. Their energies and forces, of which VASP can warn, aren't used. HSE06's exact exchange is on VASP's coarser grid (PRECFOCK = Fast), which by an estimate puts about 1% of such cases off by 0.02 to 0.05 eV, or over 10% of a small value.", "search": "Paths were searched with the potential PET-MAD (PET-MAD-S 1.6, learned from r²SCAN without spin), with D3(BJ) added. From 1 choice of reacting atoms it relaxed 99 poses with the bonds half made, tried to climb from 5 of them to saddles, and drove the bonds from 10 other starts, and found 5 paths, repeats included. One of the lowest paths was then tried in DFT. Each saddle has a negative curvature in DFT, and was followed down on both sides. A lower path, or another reaction altogether, may exist. Any barrier between the gas and the path's start wasn't searched for in DFT. Beside those counts, a second search from 26 new starts, with another learned potential, offered DFT no further path. The lowest product was also sought by a second search, from new starts.", "clusters": "A value “on a cluster” is the slab's in HSE06-D3(BJ), plus the named method's less HSE06-D3(BJ)'s on H10Br4Ge5, which is cut from each structure around the reacting atoms, with H on its 9 cut bonds. A gas is its own cluster. Those runs are PySCF's, all-electron and scalar-relativistic (X2C), with density fitting and no counterpoise correction. The functionals are in x2c-TZVPPall with added diffuse functions, and the VV10 and rVV10 terms are evaluated on densities that were converged without them. Whatever the cluster leaves out, such as most of a molecule's binding by dispersion, stays the hybrid's. As a test of the cut, the change from r²SCAN+rVV10 to HSE06-D3(BJ) in the reaction energy differs by 0.20 eV between cluster and slab, or 66% of that value. In six steps of deposition, ωB97M-V's values on a cluster lay a mean 0.07 eV (6%) from its values on the whole slab in our DFT code, mostly binding more, and 0.19 eV (25%) for one adsorption.", "zero_point_terms": "They are harmonic, from the vibrations of 10 atoms at and around the reacting bonds, with all the others held. DFT's are from central differences of 0.03 Å, which soften the turning of an X–H, so that a free H₂'s or HF's reads up to about 200i cm⁻¹. "}, "known_errors": ["Where 17 saddles from the same search were set against experiments, mostly for small molecules on silicon and metals, r²SCAN+rVV10's energy from the gas was off by 0.38 eV on average (70% of their mean size), and too low in 16. Against seven measured activation energies of eliminations from silanes, halodisilanes and germanes in the gas, r²SCAN+rVV10 with zero-point terms was off by 0.18 eV on average (8%), and missed our mark on the changes between like reactions (0.28 eV off, or about 100% of their mean size). On those molecules ωB97M-V (7%) and CCSD(T) (5%) met our marks. The highest step of one atom's removal didn't predict the measured activation energies of eight whole etches of Si and SiO₂, and missed our mark. Three of those, all by halogens or their atoms, had a stage for which no path to a stable product was found, and the other five were off by 0.8 eV on average (about 80%). These checks, and any counts of repeated searches, are from calculations in our DFT code, another code. The quickest 26 of 28 steps that were searched afresh in both codes had the same sort of outcome, though in one a search found only a part of the path. Their r²SCAN+rVV10 barriers and other energies differed by a mean 0.018 eV (under 2%), and by at most 0.05 eV but for two reaction energies (0.13 and 0.28 eV), whose searches probably found different products. The other 2 weren't compared.", "In a random 44 steps with a whole barrier, a harder search from another seed moved that by a mean 0.04 eV (3%), and lowered no highest saddle by over 0.05 eV, but in two it found only a barrier 0.3 or 0.5 eV (5 or 48%) higher. Of eight with a partial or stray path, it lowered one by 1.05 eV (75% of those barriers' mean). Of 11 with no barrier, it gave a saddle in one. ", "Energies are electronic ones, extrapolated to no smearing, with no zero-point, thermal or entropy terms and no spin–orbit coupling. They hold for this slab and coverage, and the slab's size wasn't varied for this case."], "doubts": ["Some of these results are doubtful; see the notes after them."], "reacting_bonds": {"mechanism_searched": "The reacting Ge atom gains Br, and the Ge atom from which it parts gains H.", "site_and_mechanism": "directly", "bonds_to_form": ["Ge72–Br76", "Ge46–H77"], "bonds_to_break": ["Br76–H77", "Ge72–Ge46"]}, "outcome": "One saddle was found on the path.", "values": [{"quantity": "barrier", "definition": "The energy of the saddle less that of the adsorbed complex. The path itself starts 0.06 eV above the latter, and no barrier between those two was calculated.", "eV": {"r²SCAN+rVV10": 2.28, "HSE06-D3(BJ)": 2.68, "rev-vdW-DF2": 1.78, "RPBE": 1.56, "ωB97M-V on a cluster": null}, "agreement": "The slab's 3 methods with dispersion span 0.90 eV, or 39% of r²SCAN+rVV10's value.", "zero_point_term_to_add_eV": {"r²SCAN+rVV10": -0.08}}, {"quantity": "saddle's energy from the gas", "definition": "The energy of the saddle less that of the reactants apart. It's negative where the saddle lies below the gas's level.", "eV": {"r²SCAN+rVV10": 2.03, "HSE06-D3(BJ)": 2.35, "rev-vdW-DF2": 1.51, "RPBE": 1.63, "ωB97M-V on a cluster": null}, "agreement": "The slab's 3 methods with dispersion agree on the sign, and span 0.84 eV, or 41% of r²SCAN+rVV10's value. RPBE, without dispersion, has the same sign as r²SCAN+rVV10.", "zero_point_term_to_add_eV": {"r²SCAN+rVV10": -0.06}}, {"quantity": "reverse barrier", "definition": "The energy of the saddle less that of the path's end.", "eV": {"r²SCAN+rVV10": 2.07, "HSE06-D3(BJ)": 2.3, "rev-vdW-DF2": 1.49, "RPBE": 1.71, "ωB97M-V on a cluster": null}, "agreement": "The slab's 3 methods with dispersion span 0.81 eV, or 39% of r²SCAN+rVV10's value.", "zero_point_term_to_add_eV": {"r²SCAN+rVV10": -0.11}}, {"quantity": "largest rise", "definition": "Each method's own largest rise from one state to a later one, between the reactants and the products, among the states that it calculated. In r²SCAN+rVV10 it's from the adsorbed complex to the saddle.", "eV": {"r²SCAN+rVV10": 2.28, "HSE06-D3(BJ)": 2.68, "rev-vdW-DF2": 1.78, "RPBE": 1.63, "ωB97M-V on a cluster": null}, "agreement": "The slab's 3 methods with dispersion span 0.90 eV, or 39% of r²SCAN+rVV10's value.", "zero_point_term_to_add_eV": {"r²SCAN+rVV10": -0.08}}, {"quantity": "adsorption energy", "definition": "The energy of the adsorbed complex less that of the reactants apart. It's negative where the gas binds, before it reacts. Only places near the reacting sites were searched.", "eV": {"r²SCAN+rVV10": -0.25, "HSE06-D3(BJ)": -0.32, "rev-vdW-DF2": -0.26, "RPBE": 0.07, "ωB97M-V on a cluster": -0.27}, "agreement": "The slab's 3 methods with dispersion agree on the sign, and span 0.07 eV, or 28% of r²SCAN+rVV10's value. RPBE, without dispersion, has the opposite sign to r²SCAN+rVV10.", "zero_point_term_to_add_eV": {"r²SCAN+rVV10": 0.03}}, {"quantity": "reaction energy", "definition": "The energy of the products apart less that of the reactants apart. It's negative where the step releases energy. The surface after was relaxed from this path's end, and may not be in its lowest form.", "eV": {"r²SCAN+rVV10": 0.3, "HSE06-D3(BJ)": 0.61, "rev-vdW-DF2": 0.41, "RPBE": -0.3, "ωB97M-V on a cluster": 0.5}, "agreement": "The slab's 3 methods with dispersion agree on the sign, and span 0.31 eV, or 103% of r²SCAN+rVV10's value. RPBE, without dispersion, has the opposite sign to r²SCAN+rVV10.", "zero_point_term_to_add_eV": {"r²SCAN+rVV10": 0.05}}, {"quantity": "reaction energy before anything leaves", "definition": "The energy of the path's end less that of the reactants apart.", "eV": {"r²SCAN+rVV10": -0.05, "HSE06-D3(BJ)": 0.05, "rev-vdW-DF2": 0.02, "RPBE": -0.08, "ωB97M-V on a cluster": -0.01}, "agreement": "The slab's 3 methods with dispersion disagree on the sign, and span 0.10 eV. RPBE, without dispersion, has the same sign as r²SCAN+rVV10.", "zero_point_term_to_add_eV": {"r²SCAN+rVV10": 0.05}}, {"quantity": "desorption energy of what leaves", "definition": "The energy of the products apart less that of the path's end. It includes the surface's relaxation afterwards, and no barrier to it was searched for.", "eV": {"r²SCAN+rVV10": 0.35, "HSE06-D3(BJ)": 0.56, "rev-vdW-DF2": 0.39, "RPBE": -0.21, "ωB97M-V on a cluster": 0.51}, "agreement": "The slab's 3 methods with dispersion agree on the sign, and span 0.21 eV, or 60% of r²SCAN+rVV10's value. RPBE, without dispersion, has the opposite sign to r²SCAN+rVV10.", "zero_point_term_to_add_eV": {"r²SCAN+rVV10": -0.01}}], "notes": ["A separate search over sites and conformers found no product of this equation alone that lies more than 0.05 eV below this path's.", "In rev-vdW-DF2 the atoms' moments differ much from r²SCAN+rVV10's in the saddle.", "In RPBE the atoms' moments differ much from r²SCAN+rVV10's in the saddle.", "ωB97M-V on a cluster gave no energy for the saddle. A closed shell or a doublet on the cluster can't stand for the slab's spin.", "HSE06-D3(BJ)'s values, and any that build on them, are less sure for the saddle, where r²SCAN+rVV10's gap is under 0.3 eV, since exact exchange on so few k-points can open a false gap."], "states": {"about": "All of these are r²SCAN+rVV10's, unless a key names another method. An atom's number is its place in the cell, and a bonded neighbour is any atom within about 1.3 times the sum of the covalent radii, which at a saddle can be a mere contact. Energies count from the surface before the step, with any arriving gas far away. An imaginary wavenumber is from DFT's curvature along a direction that the optimiser's model gave, so its size is roughly a lower limit. Stiff vibrations are the harmonic ones above 1300 cm⁻¹, of the atoms around the reacting bonds alone. An atom's moment is that within its Voronoi cell. A slab's gap and edges are those of the whole thin slab at its k-points, surface states and underside included, so they aren't the material's own. Those points omit Γ, so they can overstate even the slab's gap, and serve only to compare states. Where a molecule has no bound empty level, its LUMO is a state of its box. The dipole is the whole cell's, and is positive where its positive end is on top. Bader's charges are left out where their basins were doubtful, and on a slab with covalent bonds between like atoms, where their signs can mislead. Hirshfeld's are on another scale, and are usually several times smaller. ", "in_order": [{"state": "the surface before the step", "is": "a minimum", "lengths_Å": {"Ge72–Ge46": 2.46}, "bonded_neighbours_Å": {"Ge46": "Ge40 2.45, Ge39 2.45, Ge37 2.45, Ge72 2.46", "Ge72": "Br75 2.32, Br73 2.32, Br74 2.32, Ge46 2.46"}, "hirshfeld_charges_e": {"Ge46": 0.01, "Ge72": 0.24}, "gap_eV": {"r²SCAN+rVV10": 1.49, "HSE06-D3(BJ)": 1.82}, "band_edges_from_the_vacuum_eV": {"r²SCAN+rVV10": {"highest_filled": -5.28, "lowest_empty": -3.79}, "HSE06-D3(BJ)": {"highest_filled": -5.46, "lowest_empty": -3.64}}, "dipole_e_Å": -0.41}, {"state": "the arriving gas", "is": "a molecule of HBr", "lengths_Å": {"Br76–H77": 1.42}, "stiff_vibrations_per_cm": [2650], "bonded_neighbours_Å": {"Br76": "H77 1.42", "H77": "Br76 1.42"}, "hirshfeld_charges_e": {"Br76": -0.09, "H77": 0.09}, "homo_lumo_gap_eV": {"r²SCAN+rVV10": 6.77, "HSE06-D3(BJ)": 7.31}}, {"state": "the adsorbed complex", "is": "a minimum off the path, the lowest that was found with the gas whole, which may lie at another site", "energy_eV": -0.25, "lengths_Å": {"Br76–H77": 1.43, "H77–Br73": 2.59, "Br76–H65": 3.15}, "stiff_vibrations_per_cm": [2489], "bonded_neighbours_Å": {"H65": "Ge48 1.54", "Br73": "Ge72 2.34", "Br76": "H77 1.43", "H77": "Br76 1.43"}, "hirshfeld_charges_e": {"H65": -0.07, "Br73": -0.06, "Br76": -0.06, "H77": 0.04}, "gap_eV": {"r²SCAN+rVV10": 1.47, "HSE06-D3(BJ)": 1.82}, "dipole_e_Å": -0.45}, {"state": "the path's start", "is": "a minimum", "energy_eV": -0.2, "lengths_Å": {"Ge72–Br76": 6.11, "Ge46–H77": 5.92, "Br76–H77": 1.43, "Ge72–Ge46": 2.46}}, {"state": "the saddle", "is": "a saddle", "energy_eV": 2.03, "lengths_Å": {"Ge72–Br76": 3.22, "Ge46–H77": 1.98, "Br76–H77": 1.56, "Ge72–Ge46": 4.0}, "angles_deg": {"H77–Br76–Ge72": 69, "Ge46–Ge72–Br76": 57, "Br76–H77–Ge46": 170, "Ge72–Ge46–H77": 47}, "bonded_neighbours_Å": {"Ge46": "Ge37 2.46, Ge39 2.48, Ge40 2.49", "Ge72": "Br73 2.33, Br74 2.37, Br75 2.40", "Br76": "H77 1.56", "H77": "Br76 1.56"}, "hirshfeld_charges_e": {"Ge46": 0.01, "Ge72": 0.27, "Br76": -0.06, "H77": 0.0}, "moments_muB": {"cell": 0.0, "Ge72": 0.34, "Br75": 0.18, "Br74": 0.14, "Ge46": -0.13}, "gap_eV": {"r²SCAN+rVV10": 0.0, "HSE06-D3(BJ)": 0.0}, "dipole_e_Å": -0.83}, {"state": "the path's end", "is": "a minimum", "energy_eV": -0.05, "lengths_Å": {"Ge72–Br76": 2.28, "Ge46–H77": 1.54, "Br76–H77": 3.11, "Ge72–Ge46": 5.08}, "stiff_vibrations_per_cm": [2076], "bonded_neighbours_Å": {"Ge46": "H77 1.54, Ge40 2.43, Ge37 2.44, Ge39 2.44", "Ge72": "Br73 2.28, Br75 2.28, Br74 2.28, Br76 2.28", "Br76": "Ge72 2.28", "H77": "Ge46 1.54"}, "hirshfeld_charges_e": {"Ge46": 0.04, "Ge72": 0.32, "Br76": -0.04, "H77": -0.08}, "gap_eV": {"r²SCAN+rVV10": 0.77, "HSE06-D3(BJ)": 1.27}, "dipole_e_Å": 0.02}, {"state": "the surface after the step", "is": "a minimum", "lengths_Å": {"Ge46–H77": 1.54}, "stiff_vibrations_per_cm": [2034], "bonded_neighbours_Å": {"Ge46": "H77 1.54, Ge39 2.44, Ge40 2.44, Ge37 2.44", "H77": "Ge46 1.54"}, "hirshfeld_charges_e": {"Ge46": 0.05, "H77": -0.06}, "gap_eV": {"r²SCAN+rVV10": 1.49, "HSE06-D3(BJ)": 1.82}, "band_edges_from_the_vacuum_eV": {"r²SCAN+rVV10": {"highest_filled": -4.69, "lowest_empty": -3.2}, "HSE06-D3(BJ)": {"highest_filled": -4.87, "lowest_empty": -3.05}}, "dipole_e_Å": 0.0}, {"state": "the leaving gas", "is": "a molecule of GeBr₄", "lengths_Å": {"Ge72–Br76": 2.28}, "bonded_neighbours_Å": {"Ge72": "Br73 2.28, Br76 2.28, Br75 2.28, Br74 2.28", "Br76": "Ge72 2.28"}, "hirshfeld_charges_e": {"Ge72": 0.31, "Br76": -0.08}, "homo_lumo_gap_eV": {"r²SCAN+rVV10": 3.99, "HSE06-D3(BJ)": 4.89}}]}, "structures": {"about": "Positions in Å of the reacting groups and the atoms that hold them, with the vacuum along +z. The minima and saddles are r²SCAN+rVV10's. The slab is periodic in its plane, so two bonded atoms may be printed a cell apart.", "the path's start": "Ge37 1.99 8.09 14.09; Ge39 4.00 4.57 14.06; Ge40 6.05 8.09 14.08; Ge46 4.02 6.91 14.78; Ge72 4.02 6.91 17.24; Br73 5.91 5.90 18.19; Br74 3.98 9.04 18.16; Br75 2.21 5.79 18.16; Br76 7.74 2.28 18.70; H77 6.71 3.27 18.59", "the saddle": "Ge37 2.07 8.05 14.13; Ge39 4.02 4.70 14.07; Ge40 5.93 8.02 14.10; Ge46 3.98 6.91 15.18; Ge72 2.39 6.01 18.74; Br73 2.74 5.70 21.02; Br74 1.88 8.31 18.46; Br75 0.34 4.83 18.33; Br76 5.56 6.14 18.24; H77 4.78 6.58 16.96", "the path's end": "Ge37 2.01 8.07 14.08; Ge39 4.01 4.61 14.06; Ge40 6.02 8.07 14.04; Ge46 4.03 6.92 14.83; Ge72 2.14 5.82 19.42; Br73 2.24 5.84 21.69; Br74 2.07 7.96 18.63; Br75 0.26 4.70 18.75; Br76 3.98 4.76 18.59; H77 4.06 6.94 16.37"}, "notes_on_the_results": {"doubts": ["In the saddle the slab has no gap over its k-points, as where a carrier spreads through it, so its total moment is only the one that was imposed. ", "The single point of the saddle, whose energy is the one used, lies 0.07 eV below the run that made its structure, so the two are probably in different electronic states."]}, "run_times": ["relaxations with the learned potential PET-MAD and D3(BJ) (75 atoms): 41 s on 8 vCPUs (Intel Xeon).", "search for the step's paths with the learned potential PET-MAD and D3(BJ) (77 atoms): 1,538 s on 16 vCPUs (AMD EPYC).", "starts for a second search with the learned potential PET-MAD and D3(BJ) (77 atoms): 183 s on 8 vCPUs (Intel Xeon).", "searches for saddles and their ends with a learned potential, and not DFT (77 atoms): 56 s on one shared H100.", "search for the lowest product with the learned potential PET-MAD and D3(BJ) (77 atoms): 114 s on 16 vCPUs (AMD EPYC).", "first guesses at the step's saddles with the learned potential PET-MAD and D3(BJ) (77 atoms): 106 s on 16 vCPUs (Intel Xeon).", "relaxations with a learned potential, and not DFT (72 atoms): 17 s on one shared H100.", "checks of the proposed structures with the learned potential PET-MAD and D3(BJ) (77 atoms): 20 s on 8 vCPUs (Intel Xeon).", "single points of a molecule or a capped cluster in HSE06-D3(BJ), ωB97M-V, r²SCAN+rVV10, in a triple-zeta basis, in PySCF, 3 runs (17 to 19 atoms): 187 to 324 s each on 16 vCPUs (AMD EPYC, Intel Xeon).", "single points of a molecule or a capped cluster in HSE06-D3(BJ), ωB97M-V, r²SCAN+rVV10, in a triple-zeta basis, in PySCF, 3 runs (2 to 14 atoms): 10 to 86 s each on 8 vCPUs (AMD EPYC, Intel Xeon)."]}